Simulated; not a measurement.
{"formula": "LiMnPa2Se6", "space_group": "R3", "property": "refractive index and optical absorption", "method": {"name": "r²SCAN+rVV10 by independent particles, moved to HSE06's gap, without excitons, local fields, phonons or spin–orbit coupling", "program": "dft", "known_error": "In our test on PbTe, whose gap spin–orbit coupling nearly closes, this method falsely made it a solar cell of 28% efficiency."}, "notes": ["Spin–orbit coupling, which is left out, splits a partly filled f shell, and may change the gap and this spectrum markedly.", "HSE06 can hold up moments and open a false gap in a compound that is really a metal, as many with one d electron or a mixed valence are.", "The onsets share the error of HSE06's gap. We have no test on such magnets, and in our tests on four magnetic dioxides of actinides HSE06 missed the measured gap by 0.3 eV on average.", "The remaining notes are on the crystal's structure and ground state.", "Few compounds of Pa have been made, so a missing competing phase is likelier than usual.", "A partly filled 5f shell has several states in r²SCAN, and a calculation can end in one that is up to 0.1 eV per atom above the lowest, with another gap and another ranking of the magnetic orders.", "r²SCAN puts the filled 5f levels of protactinium too high and the empty ones too low, so the real gap may be much wider than r²SCAN's.", "The ground state's band edges weren't searched for again with spin–orbit coupling, so its gap with that may be too wide. The ground state's two gaps alone don't show whether spin–orbit coupling has inverted the bands.", "With spin–orbit coupling a gap in r²SCAN+rVV10 is usually too narrow, unless the bands are inverted, so it needn't be nearer the real one than the gap without.", "r²SCAN+rVV10 can choose the wrong magnetic order, or give one to a crystal that really has none."], "caution": "Some of these results are doubtful; see the notes after them.", "structure": {"cell": {"a": 6.868, "c": 19.192}, "sites": [["Li", "3a", 0, 0, 0], ["Mn", "3a", 0, 0, 0.4895], ["Pa", "3a", 0, 0, 0.3068], ["Pa", "3a", 0, 0, 0.8114], ["Se", "9b", -0.0034, 0.3579, 0.2331], ["Se", "9b", 0.0163, 0.6683, 0.0687]], "relaxed_in": "r²SCAN+rVV10", "starting_structure": "a calculated one from the Alexandria database"}, "values": {"refractive_index_at_long_wavelengths": 2.64, "electronic_permittivity": 6.96, "refractive_index_at_589_nm": 2.88, "refractive_index_at_589_nm_by_polarisation": {"across c": 3.04, "along c": 2.6}, "birefringence_at_long_wavelengths": 0.035, "birefringence_at_589_nm": 0.441, "abbe_number": null, "onset_of_direct_absorption_at_1_per_μm_eV": 2.0, "onset_above_band_gap_eV": 0.01, "onset_of_direct_absorption_at_10_per_μm_eV": 2.08, "direct_absorption_at_589_nm_per_μm": 11, "efficiency_of_an_ideal_solar_cell_0.5_μm_thick_by_direct_absorption_percent": 19.4}, "ground_state": {"method": "r²SCAN+rVV10", "program": "dft", "energy_above_hull_meV_per_atom": 83, "magnetic_order": "antiferromagnetic"}, "notes_on_the_results": {"notes": ["Spin–orbit coupling takes much of r²SCAN+rVV10's gap, so this spectrum, which lacks it, may be far from the real one.", "Every transition is moved up by 1.62 eV, which makes the least direct gap 2.00 eV, as in HSE06. That is also its band gap, to within 0.02 eV.", "The transition across r²SCAN+rVV10's least direct gap is forbidden or nearly so: its Kane energy 2|p|²/m is under 0.01 eV. No transition at that point up to 3.0 eV higher has a mean Kane energy of 1 eV. But absorption is strong just above that gap, so the transition across the least direct gap doesn't describe the edge.", "Up to 9 eV, the mean ε₂, smoothed by 0.1 eV, has peaks of 1.8 at 2.2 eV, 5.5 at 3.2 eV and 9.1 at 5.9 eV.", "Light of 589 nm lies above the direct gap, so the index there is the real part of a complex one, which we haven't tested and which can change fast with the wavelength. The mean index doesn't rise from 656 nm to 486, where it is 2.92 and 2.86, so it has no Abbe number.", "Sunlight (AM1.5G) offers 14.9 mA/cm² above the band gap of 1.99 eV, of which a film 500 nm thick on a mirror, with no reflection at its front, absorbs 12.5. With only the radiative loss of a perfect absorber with that gap, a film's efficiency would be 19.4%. That is as uncertain as the absorption near the edge.", "The shift exceeds the gap that it corrects, so the strength of the absorption near the edge is uncertain. Where that absorption is strong, the index is uncertain too, even at long wavelengths. In a magnet one shift for all transitions is crude, and those within an ion's own shell, which colour many such crystals, are missing. With Pa, spin–orbit coupling could lower the edge by anything from almost nothing to about 1.2 eV, and no value from this spectrum is corrected for that. If p, d or f levels of Pa form a band edge, spin–orbit coupling mixes them, which can brighten a weak or forbidden transition, though not one that parity forbids. r²SCAN+rVV10 misplaces the f levels of Pa, so the transitions from or to them are unreliable.", "The remaining notes are on the crystal's structure and ground state.", "The ground state's moments on protactinium are the spins alone, without the orbital moments that spin–orbit coupling brings. The real moments on protactinium, and their order, may be quite different, or they may vanish."]}, "run_times": {"this_property": ["HSE06 single point with band energies (20 atoms, 16 k-points, bands at 2 k-points, spin-polarised): 15 min on 16 vCPUs (Intel Xeon).", "HSE06 single point with band energies (20 atoms, 16 k-points, bands at 2 k-points, spin-polarised): 5.7 min on 32 vCPUs (Intel Xeon).", "PBEsol+U single point, 2 runs (20 atoms, 16 k-points, spin-polarised): 21 s to 1.8 min each on 4 vCPUs (Intel Xeon).", "PBEsol+U search for the lowest filling of the orbitals (20 atoms, 16 k-points, spin-polarised, light settings): 42 s on 4 vCPUs (Intel Xeon).", "r²SCAN+rVV10 single point with independent-particle optics, 2 runs (20 atoms, 98 k-points, spin-polarised): 3.2 min (1 k-point for the optics, 84 empty bands) and 48 min (152 empty bands, k·p interpolation between the k-points) on 16 vCPUs (Intel Xeon).", "Together these used 21 vCPU-hours."]}}